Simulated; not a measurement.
{"series": "Responses to fields and strains: ZrO2 with n Mg on cation sites and n anion vacancies, in a cell of 32 formula units, as a (111) film at 0% strain", "what_changes": "the number n", "about": "These values are gathered from the members' own records, and the series may have further members that aren't given here. A pair of members is compared in the methods that have both. The methods disagree on it if two put it in opposite orders, each by more than any stated margin, and it's otherwise too close to tell if one is within that margin. Signs are counted likewise. A percentage is null where the mean size is within the margin. Agreement between methods doesn't show that they're right.", "quantities": [{"quantity": "the polar phase's static permittivity normal to the film", "methods_and_checks": ["DFT, for one domain at 0 K, from structures that the learned potential PET-MAD proposed. Each functional has its own relaxations. Against measurements, the static permittivity of stress-free cells in r²SCAN+rVV10 had errors of −31 to +145% (8 values) in HfO2 and its alloys and −11 to +27% (6 values) in ZrO2 and its alloys."], "members": [{"member": "n = 0 (Zr32O64)", "r²SCAN+rVV10": 25.1, "r²SCAN": 25.9, "PBEsol": 26.4, "LDA": 24.6}, {"member": "n = 1 (Zr31MgO63)", "r²SCAN+rVV10": 25.4, "r²SCAN": 26.1, "PBEsol": 26.7, "LDA": 25.1}, {"member": "n = 2 (Zr30Mg2O62)", "note": "Its own record lists a doubt. The polar phase's ions don't respond linearly to fields of ±1 MV/cm in r²SCAN+rVV10, so its linear values may hold only for much smaller ones.", "r²SCAN+rVV10": 31.4, "r²SCAN": 29.1, "PBEsol": 29.6}], "agreement": {"margin": 0.3, "all methods": {"on_each_member's_sign": {"agree": 3, "disagree": 0}, "on_each_pair's_order": {"agree": 2, "disagree": 0, "too_close_to_tell": 1}}, "r²SCAN against r²SCAN+rVV10": {"on_each_member's_sign": {"agree": 3, "disagree": 0}, "on_each_pair's_order": {"agree": 2, "disagree": 0, "too_close_to_tell": 1}, "mean_difference": -0.267, "mean_absolute_difference_as_percent_of_the_mean_size": 4.6, "mean_absolute_difference_in_changes_between_members_as_percent_of_their_mean_size": 49.2}, "PBEsol against r²SCAN+rVV10": {"on_each_member's_sign": {"agree": 3, "disagree": 0}, "on_each_pair's_order": {"agree": 2, "disagree": 0, "too_close_to_tell": 1}, "mean_difference": 0.267, "mean_absolute_difference_as_percent_of_the_mean_size": 5.4, "mean_absolute_difference_in_changes_between_members_as_percent_of_their_mean_size": 49.2}, "LDA against r²SCAN+rVV10": {"on_each_member's_sign": {"agree": 2, "disagree": 0}, "on_each_pair's_order": {"agree": 0, "disagree": 0, "too_close_to_tell": 1}, "mean_absolute_difference_as_percent_of_the_mean_size": 1.6, "mean_absolute_difference_in_changes_between_members_as_percent_of_their_mean_size": null}}}, {"quantity": "the polar phase's e33, in C/m²", "methods_and_checks": ["DFT, for one domain at 0 K, from structures that the learned potential PET-MAD proposed. Each functional has its own relaxations. Signs are for an axis along the polarisation, as counted from the fluorite structure. This quantity wasn't checked against measurements in HfO2 or ZrO2."], "members": [{"member": "n = 0 (Zr32O64)", "r²SCAN+rVV10": -1.67, "r²SCAN": -1.49, "PBEsol": -1.57, "LDA": -1.78}, {"member": "n = 1 (Zr31MgO63)", "r²SCAN+rVV10": -1.5, "r²SCAN": -1.34, "PBEsol": -1.41, "LDA": -1.63}, {"member": "n = 2 (Zr30Mg2O62)", "note": "Its own record lists a doubt. The polar phase's ions don't respond linearly to fields of ±1 MV/cm in r²SCAN+rVV10, so its linear values may hold only for much smaller ones.", "r²SCAN": -0.53, "PBEsol": -0.68}]}, {"quantity": "the polar phase's d33 with its plane clamped, in pm/V", "methods_and_checks": ["DFT, for one domain at 0 K, from structures that the learned potential PET-MAD proposed. Each functional has its own relaxations. Signs are for an axis along the polarisation, as counted from the fluorite structure. This quantity wasn't checked against measurements in HfO2 or ZrO2."], "members": [{"member": "n = 0 (Zr32O64)", "r²SCAN+rVV10": -2.36, "r²SCAN": -2.54, "PBEsol": -2.19, "LDA": -1.89}, {"member": "n = 1 (Zr31MgO63)", "r²SCAN+rVV10": -2.02, "r²SCAN": -2.38, "PBEsol": -1.88, "LDA": -1.41}, {"member": "n = 2 (Zr30Mg2O62)", "note": "Its own record lists a doubt. The polar phase's ions don't respond linearly to fields of ±1 MV/cm in r²SCAN+rVV10, so its linear values may hold only for much smaller ones.", "r²SCAN": 1.42, "PBEsol": 1.69}]}, {"quantity": "the tetragonal phase's static permittivity normal to the film, with its fourfold axis at about 55° to the film's normal", "methods_and_checks": ["DFT, for one domain at 0 K, from structures that the learned potential PET-MAD proposed. Each functional has its own relaxations. Against measurements, the static permittivity of stress-free cells in r²SCAN+rVV10 had errors of −31 to +145% (8 values) in HfO2 and its alloys and −11 to +27% (6 values) in ZrO2 and its alloys."], "members": [{"member": "n = 0 (Zr32O64)", "r²SCAN+rVV10": 50.9, "r²SCAN": 59.2, "PBEsol": 53.3, "LDA": 40.9}, {"member": "n = 1 (Zr31MgO63)", "r²SCAN+rVV10": 45.5, "r²SCAN": 51.6, "PBEsol": 47.7, "LDA": 38.2}, {"member": "n = 2 (Zr30Mg2O62)", "r²SCAN+rVV10": 37.5, "r²SCAN": 38.5, "PBEsol": 40.7}], "agreement": {"all methods": {"on_each_member's_sign": {"agree": 3, "disagree": 0}, "on_each_pair's_order": {"agree": 3, "disagree": 0}}, "r²SCAN against r²SCAN+rVV10": {"on_each_member's_sign": {"agree": 3, "disagree": 0}, "on_each_pair's_order": {"agree": 3, "disagree": 0}, "mean_difference": 5.13, "mean_absolute_difference_as_percent_of_the_mean_size": 11.5, "mean_absolute_difference_in_changes_between_members_as_percent_of_their_mean_size": 54.5}, "PBEsol against r²SCAN+rVV10": {"on_each_member's_sign": {"agree": 3, "disagree": 0}, "on_each_pair's_order": {"agree": 3, "disagree": 0}, "mean_difference": 2.6, "mean_absolute_difference_as_percent_of_the_mean_size": 5.8, "mean_absolute_difference_in_changes_between_members_as_percent_of_their_mean_size": 7.5}, "LDA against r²SCAN+rVV10": {"on_each_member's_sign": {"agree": 2, "disagree": 0}, "on_each_pair's_order": {"agree": 1, "disagree": 0}, "mean_difference": -8.65, "mean_absolute_difference_as_percent_of_the_mean_size": 17.9, "mean_absolute_difference_in_changes_between_members_as_percent_of_their_mean_size": 50.0}}}, {"quantity": "the monoclinic phase's static permittivity normal to the film, with its long axis (when stress-free) at about 55° to the film's normal, its twofold axis at about 55° to the film's normal and the normal within its acute angle", "methods_and_checks": ["DFT, for one domain at 0 K, from structures that the learned potential PET-MAD proposed. Each functional has its own relaxations. Against measurements, the static permittivity of stress-free cells in r²SCAN+rVV10 had errors of −31 to +145% (8 values) in HfO2 and its alloys and −11 to +27% (6 values) in ZrO2 and its alloys."], "members": [{"member": "n = 0 (Zr32O64)", "note": "In every method the monoclinic cell lies 32 to 38% of the way from the pure phase to the tetragonal phase, so its permittivity can be far from an undistorted one's.", "r²SCAN+rVV10": 22.9, "r²SCAN": 22.9, "PBEsol": 23.2, "LDA": 22.7}, {"member": "n = 1 (Zr31MgO63)", "note": "In every method the monoclinic cell lies 34 to 41% of the way from the pure phase to the tetragonal phase, so its permittivity can be far from an undistorted one's.", "r²SCAN+rVV10": 24.9, "r²SCAN": 23.7, "PBEsol": 24.1}], "agreement": {"margin": 0.2, "all methods": {"on_each_member's_sign": {"agree": 2, "disagree": 0}, "on_each_pair's_order": {"agree": 1, "disagree": 0}}, "r²SCAN against r²SCAN+rVV10": {"on_each_member's_sign": {"agree": 2, "disagree": 0}, "on_each_pair's_order": {"agree": 1, "disagree": 0}, "mean_difference": -0.6, "mean_absolute_difference_as_percent_of_the_mean_size": 2.5, "mean_absolute_difference_in_changes_between_members_as_percent_of_their_mean_size": 60.0}, "PBEsol against r²SCAN+rVV10": {"on_each_member's_sign": {"agree": 2, "disagree": 0}, "on_each_pair's_order": {"agree": 1, "disagree": 0}, "mean_difference": -0.25, "mean_absolute_difference_as_percent_of_the_mean_size": 2.3, "mean_absolute_difference_in_changes_between_members_as_percent_of_their_mean_size": 55.0}}}]}